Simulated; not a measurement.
{"formula": "ZnO", "space_group": "F-43m", "property": "electronic permittivity and Born charges", "method": {"name": "HSE06 perturbation theory, with the ions held, on the structure from r²SCAN", "program": "dft", "known_error": "In our tests of HSE06 on 19 crystals without moments, the electronic permittivity was typically 2% from the measured one, and at worst 35% too low."}, "notes": ["The indices and the reflectance, at normal incidence, hold well below the gap and above the vibrations, and the polarisability is by Clausius and Mossotti's relation.", "The structure's stability wasn't tested in HSE06.", "The remaining notes are on the crystal's structure and ground state.", "A real form can lie above another if it is made at high pressure or temperature. DFT can also misrank two forms, as r²SCAN puts rutile above anatase, and hcp Co above bcc.", "The gap of an oxide of Zn, Cd, In or tetravalent Sn in r²SCAN is often half the real one."], "caution": "Some of these results are doubtful; see the notes after them.", "structure": {"cell": {"a": 4.553}, "sites": [["Zn", "4a", 0, 0, 0], ["O", "4c", 0.25, 0.25, 0.25]], "relaxed_in": "r²SCAN", "starting_structure": "a calculated one from the Materials Project"}, "values": {"electronic_permittivity": 3.79, "refractive_index": 1.95, "principal_refractive_indices": [1.946, 1.946, 1.946], "birefringence": 0.0, "reflectance_below_the_gap": 0.103, "electronic_polarisability_Å3_per_formula_unit": 2.71, "electronic_permittivity_tensor": [[3.79, 0, 0], [0, 3.79, 0], [0, 0, 3.79]], "born_charges_e": [{"site": "Zn", "mean": 2.09}, {"site": "O", "mean": -2.09}]}, "measured": ["Measured on ZnO (P63mc): electronic permittivity 3.7.", "Measured on ZnO (P63mc): electronic permittivity 3.7 (optical frequencies).", "Measured on ZnO (zincite, P63mc): refractive index 2.013 (at 589 nm).", "Measured on ZnO (wurtzite, P63mc): refractive index 2.029 (300 K, one of two principal indices).", "Measured on ZnO (hexagonal, P63mc): size of the birefringence 0.016 (at 589 nm).", "Measured on ZnO (zincite, P63mc): size of the birefringence 0.016 (at 589 nm, uniaxial positive)."], "ground_state": {"method": "r²SCAN", "program": "dft", "energy_above_hull_meV_per_atom": 9, "magnetic_order": "none"}, "notes_on_the_results": {"notes": ["Where the gap without exact exchange is narrow or closed, as it is here, HSE06's electronic permittivity can be far off.", "The remaining notes are on the crystal's structure and ground state.", "The crystal lies 9 meV per atom above another structure of this formula, a measured one (COD 2300450) in space group P6_3mc."]}, "run_times": {"this_property": ["HSE06 single point (2 atoms, 7×7×7 k-mesh): 3 s on 16 vCPUs (AMD EPYC).", "HSE06 DFPT permittivity and Born charges with their ground state (2 atoms, 7×7×7 k-mesh, 8×8×8 k-mesh for the field's response in a reduced basis, 4×4×4 k-mesh for the exact exchange in that response): 16 s on 16 vCPUs (AMD EPYC).", "Together these used 5.1 vCPU-minutes."]}}